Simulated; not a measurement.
{"subject": "diamond with Al on 0.781% of the C sites (1.4×10²¹ cm⁻³)", "series": ["Dopants on 0.781% of the C sites of diamond (1.4×10²¹ cm⁻³)", "Al in diamond"], "host": {"name": "diamond", "space_group": "Fd-3m", "conventional_vectors_ang": {"a": [3.56, 0.0, 0.0], "b": [0.0, 3.56, 0.0], "c": [0.0, 0.0, 3.56]}, "about": "Its lattice was relaxed beforehand in our DFT code, with r²SCAN.", "conduction_edge_at": "0.73 of the way from Γ to X", "valence_edge_at": "Γ"}, "cell": {"about": "One neutral dopant in a periodic cell with the undoped lattice, so the dopants form an ordered array, all of them substitutional, with no pairs, clusters or compensating defects. It doesn't show whether so much can be dissolved, or how much of it would be active in a real sample. In particular, one neutral dopant can't form a negative DX centre by taking another's electron.", "formula": "C127Al", "nearest_dopants_apart_ang": 10.1, "vectors_ang": [[0.0, 7.119, 7.119], [7.119, 0.0, 7.119], [7.119, 7.119, 0.0]]}, "structure": {"method": "r²SCAN in VASP 6.6.1 (our patched build), on a k-mesh of 3×3×3, through Γ, with our own optimiser. PBEsol first relaxed 6 starts with no symmetry in a cell of 64 atoms: the dopant on its site, with its neighbours moved out or in, with a bond broken in either of two ways, and shaken. r²SCAN then relaxed the lowest few there, each with the symmetry that it nearly had, and the best once more with no symmetry and a bond stretched. The lowest, and up to three others that might be lower at this concentration, were then relaxed in this cell. A form with less symmetry is taken only if it's lower by about 0.03 eV. In r²SCAN, a dopant whose valence differs from the replaced atom's began with a moment, and unless one is given lost it, or was lower without it. A hybrid's own relaxation, which wasn't run, might trap a carrier that this leaves free.", "site": "C site, beside 4 C", "point_group": "-43m", "keeps_the_site's_symmetry": true, "dopant's_move_ang": 0.0, "bonds_ang": ["C 1.774", "C 1.774", "C 1.774", "C 1.774"], "moment_bohr_magnetons": 0.81, "the_replaced_atom's_bonds_ang": ["C 1.541", "C 1.541", "C 1.541", "C 1.541"], "atoms_near_the_dopant_ang": ["Al 0.000 0.000 0.000", "C -1.024 1.024 1.024", "C 1.024 -1.024 1.024", "C 1.024 1.024 -1.024", "C -1.024 -1.024 -1.024", "C 1.807 1.807 -0.016", "C -1.807 -1.807 -0.017", "C 1.807 -0.017 1.807", "C 0.016 -1.807 1.807", "C -1.807 -0.017 -1.807", "C 0.016 1.807 -1.807", "C -0.017 1.807 1.807", "C -1.807 0.017 1.807", "C -1.807 1.807 0.017", "C -0.017 -1.807 -1.807", "C 1.807 0.017 -1.807", "C 1.807 -1.807 0.017", "C -0.888 -0.888 2.677", "C 0.888 0.888 2.677", "C -0.888 2.677 -0.888", "C -2.677 0.888 -0.888", "C 0.888 2.677 0.888", "C -2.677 -0.888 0.888", "C 2.677 -0.888 -0.888", "C 0.888 -2.677 -0.888", "C 0.888 -0.888 -2.677", "C 2.677 0.888 0.888", "C -0.888 -2.677 0.888", "C -0.888 0.888 -2.677", "C 0.000 0.000 3.563", "C 0.000 3.563 0.000", "C -3.563 0.000 0.000", "C 3.563 0.000 0.000", "C 0.000 -3.563 0.000", "C 0.000 0.000 -3.563", "C -2.690 2.690 0.888", "C -2.690 0.888 2.690", "C -0.888 2.690 2.690", "C 2.690 -2.690 0.888", "C 2.690 0.888 -2.690", "C -0.888 -2.690 -2.690", "C 0.888 -2.690 2.690", "C 2.690 -0.888 2.690", "C 0.888 2.690 -2.690", "C -2.690 -0.888 -2.690", "C 2.690 2.690 -0.888", "C -2.690 -2.690 -0.888"]}, "lattice_strain": {"method": "r²SCAN in VASP 6.6.1 (our patched build): the doped cell's stress, less the undoped cell's and corrected for the plane waves' cutoff and the forces left on its atoms, over the host's stiffness. This is the strain that would free the cell, to first order, averaged over the dopant's orientations. It includes the free carriers' own effect. The bands below are at the undoped lattice, and the gap's further change is the undoped host's under this strain, in r²SCAN.", "known_error": "Against measured lattices, for 17 dopants in Si, Ge, diamond, GaAs, GaSb and two oxides, the median error in the strain over the dopants' density was 0.25 Å³, or 9%, with every sign right, which passed our check. In those oxides, Nb's in SrTiO₃ was 1% too large, and Sn's in In₂O₃ 37% too small. It has no layered host.", "mean_linear_strain_percent": 0.474, "linear_strain_over_the_dopants'_density_ang3": 3.42, "gap's_further_change_eV": -0.033}, "bands": {"method": "Each method is a self-consistent run in VASP 6.6.1 (our patched build) on the structure above, with a Gaussian smearing of 0.08 eV and no spin–orbit coupling. Our own script unfolds its orbitals by projecting them on the host's Bloch states. A doped cell's band edge is where most of the weight of the host's edge state has gone, so the dopant's own states may lie in the gap beyond it. Where the dopant splits degenerate states, an edge or valley is the mean of those that fold onto one k-point of the cell. Changes are from the same cell with no dopant, and an edge's own shift is against the mean potential at the cores of the host's atoms beyond the dopant's neighbours. A share on an atom is that of the weight within all the atoms' spheres. Carriers count as free where over half of their orbital (or 35%, if that gives a whole number of them) lies on the host's few states nearest the edge, or nearly all on its nearest dozen, and the edge itself holds some. Two filled orbitals that share one such state evenly count as one. The plane waves reach 430 eV, with the PAW files Al_GW and C_GW. Levels are from the doped cell's valence edge, and their ranges are over the k-points that were run. The dopant's own are the states with over a quarter of their weight on it, within the energies that were looked at. For these levels, an edge that isn't well defined is taken as the undoped cell's, aligned by the potential at the cores, or, in a cell with no free carriers or partly filled band, as its lowest empty level, if that is higher.", "known_error": "Which of a dopant's carriers are bound, and its own levels, weren't checked against measurements, and one dopant in a cell can't be a mixture of charge states. Mo on 6.25% of In₂O₃'s In sites has no free electrons here in HSE06, though measured Mo-doped films have 2 to 5×10²⁰ cm⁻³. In our tests on F in ZnO and Al in Si, a cutoff of 620 eV with finer grids moved the meta-GGAs' change of gap, Fermi level and mass by at most 1%. For Al in 54 atoms of Si, a finer k-mesh moved HSE06's by 3%, 1% and under 1%. The array's shape matters. For 147 dopants in two shapes of cell, scaled to one concentration, r²SCAN's change of gap differed by a median of 0.012 eV (28% of it), and for one in ten by over 0.04 eV, or more than its own size.", "HSE06, a screened hybrid": {"k_mesh": "2×2×2, through Γ", "spin": "It was started with a moment, and the array's moments are all parallel. An edge's level is the two spins' mean.", "outcome": "The dopant mixes so strongly with the host's valence band that its holes are neither clearly free nor clearly bound, so they are given no number, Fermi level or mass.", "moment_bohr_magnetons": {"in_the_dopant's_sphere": 0.09, "in_its_neighbours'": 0.31}, "undoped_gap_eV": 5.295, "conduction_edge": {"shift_eV": 0.035, "weight_kept_percent": 97, "on_the_dopant_percent": 1.4, "minority_spin_over_majority_eV": 0.009}, "valence_edge": {"note": "It isn't well defined, since the dopant spreads its weight over levels that lie well apart.", "split_in_the_minority_spin_between": [{"shift_eV": -0.463, "weight_percent": 52}, {"shift_eV": 0.746, "weight_percent": 46}]}, "impurity_bands_in_the_gap": [{"spin": "majority", "range_at_its_few_k_points_eV": [-0.1, 0.35], "on_the_dopant_percent": 11, "on_its_neighbours_percent": 28, "can_hold_electrons": 2}, {"spin": "minority", "range_at_its_few_k_points_eV": [0.41, 0.75], "on_the_dopant_percent": 14, "on_its_neighbours_percent": 34, "can_hold_electrons": 2}], "energies_looked_at_eV": [-1.6, 8.8], "notes": ["Its k-mesh is too coarse to give a wide band's mean level or filling, and may part one such band into several entries."]}, "r²SCAN, a meta-GGA": {"k_mesh": "6×6×6, through Γ", "spin": "It was started with a moment, and the array's moments are all parallel. An edge's level is the two spins' mean.", "outcome": "The dopant mixes so strongly with the host's valence band that its holes are neither clearly free nor clearly bound, so they are given no number, Fermi level or mass.", "moment_bohr_magnetons": {"cell": 0.79, "in_the_dopant's_sphere": 0.07}, "undoped_gap_eV": 4.33, "conduction_edge": {"shift_eV": 0.041, "weight_kept_percent": 97, "on_the_dopant_percent": 1.3, "minority_spin_over_majority_eV": 0.009}, "valence_edge": {"note": "It isn't well defined, since the dopant spreads its weight over levels that lie well apart.", "split_in_the_minority_spin_between": [{"shift_eV": -0.504, "weight_percent": 44}, {"shift_eV": 0.535, "weight_percent": 54}]}, "impurity_bands_in_the_gap": [{"spin": "majority", "mean_eV": 0.11, "range_eV": [-0.06, 0.38], "filled_percent": 95, "on_the_dopant_percent": 11, "on_its_neighbours_percent": 29, "can_hold_electrons": 2}, {"spin": "minority", "mean_eV": 0.3, "range_eV": [0.15, 0.54], "filled_percent": 57, "on_the_dopant_percent": 13, "on_its_neighbours_percent": 32, "can_hold_electrons": 2}], "energies_looked_at_eV": [-1.7, 7.9]}, "TASK, a meta-GGA made for band gaps": {"k_mesh": "6×6×6, through Γ", "spin": "It was started with a moment, and the array's moments are all parallel. An edge's level is the two spins' mean.", "outcome": "The dopant mixes so strongly with the host's valence band that its holes are neither clearly free nor clearly bound, so they are given no number, Fermi level or mass.", "undoped_gap_eV": 4.302, "conduction_edge": {"shift_eV": 0.052, "weight_kept_percent": 96, "on_the_dopant_percent": 1.1, "minority_spin_over_majority_eV": 0.003}, "valence_edge": {"note": "It isn't well defined, since the dopant spreads its weight over levels that lie well apart.", "split_in_the_minority_spin_between": [{"shift_eV": -0.642, "weight_percent": 35}, {"shift_eV": 0.455, "weight_percent": 63}]}, "impurity_bands_in_the_gap": [{"spin": "minority", "mean_eV": 0.16, "range_eV": [-0.02, 0.45], "filled_percent": 71, "on_the_dopant_percent": 11, "on_its_neighbours_percent": 30, "can_hold_electrons": 2}, {"spin": "majority", "mean_eV": 0.16, "range_eV": [0.0, 0.41], "filled_percent": 72, "on_the_dopant_percent": 10, "on_its_neighbours_percent": 27, "can_hold_electrons": 1}], "energies_looked_at_eV": [-1.9, 7.9]}, "LAK, a meta-GGA made for gaps and bonding": {"k_mesh": "6×6×6, through Γ", "spin": "It was started with a moment, and the array's moments are all parallel. An edge's level is the two spins' mean.", "outcome": "The dopant mixes so strongly with the host's valence band that its holes are neither clearly free nor clearly bound, so they are given no number, Fermi level or mass.", "moment_bohr_magnetons": {"cell": 0.84, "in_the_dopant's_sphere": 0.08, "in_its_neighbours'": 0.25}, "undoped_gap_eV": 4.749, "conduction_edge": {"shift_eV": 0.039, "weight_kept_percent": 96, "on_the_dopant_percent": 1.3, "minority_spin_over_majority_eV": 0.01}, "valence_edge": {"note": "It isn't well defined, since the dopant spreads its weight over levels that lie well apart.", "split_in_the_minority_spin_between": [{"shift_eV": -0.501, "weight_percent": 45}, {"shift_eV": 0.565, "weight_percent": 52}]}, "impurity_bands_in_the_gap": [{"spin": "majority", "mean_eV": 0.13, "range_eV": [-0.04, 0.4], "filled_percent": 96, "on_the_dopant_percent": 12, "on_its_neighbours_percent": 29, "can_hold_electrons": 2}, {"spin": "minority", "mean_eV": 0.34, "range_eV": [0.19, 0.57], "filled_percent": 56, "on_the_dopant_percent": 13, "on_its_neighbours_percent": 33, "can_hold_electrons": 2}], "energies_looked_at_eV": [-1.7, 8.3]}}, "run_times": ["PBEsol relaxation of a doped cell in VASP, 6 runs (64 atoms): 98 to 261 s each on 8 vCPUs (AMD EPYC, Intel Xeon).", "r²SCAN relaxation of a doped cell in VASP (64 atoms): 356 s on 8 vCPUs (AMD EPYC).", "r²SCAN relaxation of a doped cell in VASP, 2 runs (64 to 128 atoms): 550 to 1,283 s each on 32 vCPUs (AMD EPYC).", "r²SCAN stress of the doped cell in VASP (128 atoms): 1,239 s on 32 vCPUs (AMD EPYC).", "r²SCAN stress of the undoped cell in VASP (128 atoms): 1,058 s on 32 vCPUs (Intel Xeon).", "r²SCAN bands of the doped cell in VASP (128 atoms): 1,949 s on 32 vCPUs (AMD EPYC).", "r²SCAN bands of the undoped cell in VASP (128 atoms): 1,331 s on 32 vCPUs (AMD EPYC).", "TASK bands of the doped cell in VASP (128 atoms): 1,859 s on 32 vCPUs (AMD EPYC).", "TASK bands of the undoped cell in VASP (128 atoms): 909 s on 32 vCPUs (AMD EPYC).", "TASK bands of the undoped cell with carriers in a uniform background in VASP (128 atoms): 654 s on 32 vCPUs (AMD EPYC).", "LAK bands of the doped cell in VASP (128 atoms): 1,135 s on 32 vCPUs (AMD EPYC).", "LAK bands of the undoped cell in VASP (128 atoms): 697 s on 32 vCPUs (AMD EPYC).", "HSE06 bands of the doped cell in VASP (128 atoms): 11,685 s on 32 vCPUs (AMD EPYC).", "HSE06 bands of the undoped cell in VASP (128 atoms): 5,055 s on 32 vCPUs (AMD EPYC)."]}